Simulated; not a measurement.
{"formula": "Cs3PaU2Se6", "space_group": "C2/m", "property": "band gap", "method": {"name": "HSE06, without phonons or spin–orbit coupling", "program": "dft", "known_error": "In our tests HSE06 left no gap in two magnets that are measured to have one of about 1 eV or more."}, "notes": ["The calculation keeps the crystal's symmetry, so it could miss a gap that needs orbitals or charges to order, or atoms to pair.", "The remaining notes are on the crystal's structure and ground state.", "Few compounds of Pa have been made, so a missing competing phase is likelier than usual.", "A partly filled 5f shell has several states in r²SCAN, and a calculation can end in one that is up to 0.1 eV per atom above the lowest, with another gap and another ranking of the magnetic orders.", "The ground state's moments on protactinium and uranium are the spins alone, without the orbital moments that spin–orbit coupling brings. The real moments on protactinium and uranium, and their order, may be quite different, or they may vanish.", "r²SCAN puts the filled 5f levels of protactinium and uranium too high and the empty ones too low, which can close a gap.", "r²SCAN+rVV10 can give a metal moments that are too large, or that the real one lacks, and can choose the wrong order."], "caution": "Some of these results are doubtful; see the notes after them.", "values": {"band_gap_eV": 0.0}, "structure": {"cell": {"a": 7.365, "b": 12.767, "c": 8.784, "beta": 106.25}, "sites": [["Cs", "2a", 0, 0, 0], ["Cs", "4g", 0, 0.3318, 0], ["Pa", "2d", 0, 0.5, 0.5], ["U", "4h", 0, 0.1661, 0.5], ["Se", "4i", 0.2368, 0, 0.6941], ["Se", "8j", 0.2283, 0.3357, 0.6931]], "relaxed_in": "r²SCAN+rVV10", "starting_structure": "a calculated one from the Alexandria database"}, "ground_state": {"method": "r²SCAN+rVV10", "program": "dft", "energy_above_hull_meV_per_atom": 0, "band_gap_eV": 0.0, "band_gap_with_spin_orbit_eV": 0.0, "magnetic_order": "antiferromagnetic"}, "notes_on_the_results": {"notes": ["HSE06's state is the lower of two that were found with the d or f orbitals filled differently, by 14 meV per atom."]}, "run_times": {"this_property": ["HSE06 single point with band energies, 3 runs (24 atoms, 12 k-points, bands at 9 k-points, spin-polarised): 43 to 51 min each on 32 vCPUs (Intel Xeon), summing to 2.3 h.", "PBEsol+U single point, 3 runs (24 atoms, 4 k-points, spin-polarised): 82 s to 20 min each on 4 vCPUs (Intel Xeon), summing to 23 min.", "PBEsol+U search for the lowest filling of the orbitals (24 atoms, 4 k-points, spin-polarised, light settings): 7.0 min on 16 vCPUs (Intel Xeon).", "HSE06 single point with band energies, with its SCF unconverged, 2 runs (24 atoms, 12 k-points, bands at 9 k-points, spin-polarised): 6.3 to 11 min each on 32 vCPUs (Intel Xeon).", "Together these used 87 vCPU-hours."]}}